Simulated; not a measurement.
{"material": "amorphous SiO₂/largely crystalline HfO₂ with an oxide layer of 75% Ge and 25% Po", "family": "dipole layers between amorphous silica and largely crystalline hafnia", "design": {"dopant": "Po", "codopant": "Ge", "share": 75}, "added_cations_1e14_per_cm2": {"Ge": 5.44, "Po": 1.81}, "method": "Learned potentials made this structure. NEP89 quenched the two films, and PET-MAD relaxed them, and then, with every mass set to 25 u, melted the middle of the stack at 5000 K, held it at 3200 K for 4.5 ps, cooled it to 1400 K in 9 ps and then to 100 K, and relaxed it. r²SCAN at 500 eV (PAW, Γ point, dipole correction) then relaxed it for up to 12 steps, towards 0.12 eV/Å. Atoms tagged 0 stayed where the potentials put them, and those tagged 2 moved as one body. The undoped stacks' and crystalline oxides' values were calculated beforehand in the DFT code, with the same PAW files. A threshold shift is the vacuum step of a blank, which is the same stack with a layer of HfO₂, less this stack's.", "check_against_measurements": "This method missed its check: for six elements, differences between mean shifts were 0.32 V off, where 0.25 was allowed and predicting no change gives 0.44. That supports a large change's direction, and not its size. The other quantities are unchecked. No measured shift was compared for Ge. No measured shift was compared for Po.", "limits": "There is no silicon channel, gate metal or fixed charge, and the layer was put at the interface by hand. The potentials have no explicit long-range electrostatics. PET-MAD's energies favour large dipoles more than r²SCAN's do, so it probably exaggerates differences between layers. The slab's free faces can set its gap. The melt's height is fixed by an assumed volume for each oxide, which the added thickness mostly repeats.", "note": "This is one small glass. Its step scatters from glass to glass by 0.6 to 1.2 V, depending on the layer, so only the mean of many is a prediction. A state's shares are as the DFT code divides it among the atoms, and another division would give other shares.", "zero_of_the_shifts": "The blank only adds HfO₂ to HfO₂, which should shift nothing, yet its vacuum step lies 0.26 ± 0.05 V from that of the stack with no layer, for an unknown cause. So the zero of these shifts is unsure by about that much, and those from the blank were mostly more negative than the measured ones.", "threshold_shift_of_all_cells_V": {"mean": -0.609, "standard_error": 0.074, "cells": 126, "mean_from_the_stack_with_no_layer": -0.348}, "r2SCAN": {"vacuum_step_hafnia_less_silica_eV": -0.851, "slab_gap_eV": 2.869, "highest_filled_state_shares": {"Si": 0.0, "O": 0.95, "Hf": 0.04, "Po": 0.0, "Ge": 0.0}, "lowest_empty_state_shares": {"Si": 0.0, "O": 0.47, "Hf": 0.07, "Po": 0.45, "Ge": 0.02}, "threshold_shift_V": -1.124, "largest_force_left_eV_per_angstrom": 0.053, "dopants": {"Ge": {"effective_coordination_number": 4.33, "oxygen_bond_angstrom": 1.796, "share_of_its_oxygens_on_Si": 0.27, "share_of_its_oxygens_on_Hf": 0.77}, "Po": {"effective_coordination_number": 3.29, "oxygen_bond_angstrom": 2.073, "share_of_its_oxygens_on_Si": 0.14, "share_of_its_oxygens_on_Hf": 1.0}}, "Si_O_Si_bridges": 40, "oxygens_on_one_Si": 16, "O_O_bonds": 0}, "structure_from_the_learned_potentials": {"cell_angstrom": [10.5, 10.5, 29.0], "elements": "Si Si O O O Si O Si Si O O Si O O Si O O O O O O Si O O Si Si Si Si O O O Si O O O O Si O Si O O O O O Si O O O Si O O Si O Si O O Si O O O Si O Si O O O O O Si O Si O O O O Hf O Hf O Hf O O Hf O Hf Hf O O Hf O O O Hf O Hf O Hf O O O Hf O Hf O Hf Hf O Hf O O O O O O O O O O O O Hf O O O O Hf Hf O O Hf O O O Hf Hf Hf O Hf O O Hf O O O O Po O O O O O O Ge O Ge O Ge O Ge Ge Ge O O O O Po O O", "tags": "011011000100011110110110101111011001110111111100100100111010000011000100212111112222122221121212211111221112212111212121221212121222212221112211111111111111111111111111", "positions_angstrom": [[5.265, 9.789, 6.097], [7.504, 5.788, 9.086], [0.833, 8.126, 11.651], [4.364, 3.748, 6.502], [8.401, 5.13, 10.232], [3.809, 2.248, 13.816], [2.082, 4.79, 7.152], [4.171, 7.804, 8.11], [0.012, 1.104, 6.824], [2.035, 10.043, 12.771], [4.382, 6.175, 7.83], [0.307, 8.926, 5.832], [2.952, 1.602, 7.307], [9.758, 3.166, 10.98], [10.122, 7.326, 10.999], [7.284, 6.875, 14.964], [8.684, 7.544, 11.821], [5.263, 8.869, 7.474], [8.27, 0.87, 12.013], [9.19, 2.631, 13.558], [6.665, 4.502, 8.622], [4.742, 8.839, 11.126], [1.826, 2.949, 9.013], [0.81, 10.486, 5.936], [9.505, 2.02, 12.112], [8.231, 9.89, 6.069], [2.064, 8.431, 12.671], [7.356, 8.017, 10.98], [3.547, 8.29, 12.031], [0.365, 1.172, 11.92], [0.596, 0.721, 8.322], [7.464, 7.329, 16.519], [4.268, 1.035, 14.797], [3.448, 6.298, 5.461], [4.139, 8.991, 5.171], [5.244, 10.461, 11.065], [1.935, 0.823, 11.769], [7.187, 2.025, 10.012], [2.056, 1.378, 8.64], [1.706, 5.35, 15.932], [9.659, 7.98, 9.583], [9.844, 10.156, 19.678], [6.767, 6.989, 9.863], [5.163, 2.921, 13.171], [9.896, 4.557, 10.199], [6.282, 5.249, 12.851], [1.498, 8.148, 5.041], [10.365, 4.466, 8.629], [5.545, 0.955, 15.845], [6.758, 9.815, 5.41], [2.825, 8.132, 7.252], [6.182, 3.206, 9.49], [8.307, 6.558, 7.922], [2.994, 7.885, 5.644], [4.267, 8.232, 9.667], [2.395, 0.704, 10.147], [5.124, 4.262, 12.242], [8.932, 0.849, 6.461], [0.759, 4.742, 13.565], [9.318, 9.075, 5.143], [3.603, 5.219, 6.722], [0.397, 2.699, 6.713], [4.455, 2.186, 7.108], [5.073, 0.924, 6.271], [5.405, 3.856, 10.723], [3.039, 3.374, 14.676], [5.297, 2.321, 8.507], [10.45, 8.149, 7.251], [1.056, 3.74, 7.822], [6.047, 8.202, 11.905], [9.045, 8.014, 8.08], [8.076, 9.159, 7.502], [2.075, 5.73, 23.899], [7.197, 4.112, 15.301], [9.07, 5.73, 23.896], [5.516, 9.077, 18.487], [6.221, 7.488, 19.657], [3.741, 5.936, 19.909], [8.426, 1.784, 17.343], [8.29, 2.427, 15.333], [9.063, 2.92, 23.955], [2.069, 0.479, 23.905], [0.321, 1.771, 23.533], [0.325, 0.518, 21.949], [5.407, 3.505, 18.337], [9.077, 9.609, 22.436], [9.075, 0.481, 23.907], [0.32, 3.244, 22.147], [3.822, 7.019, 23.531], [9.157, 4.566, 20.293], [2.928, 7.788, 16.427], [5.572, 8.169, 23.958], [7.636, 6.142, 19.683], [5.568, 0.479, 23.892], [0.906, 7.584, 15.964], [7.33, 0.512, 21.949], [2.073, 4.357, 22.428], [9.294, 7.11, 20.039], [0.588, 9.282, 17.261], [2.199, 4.749, 20.283], [2.638, 5.269, 13.998], [7.298, 4.182, 18.46], [9.068, 4.355, 22.429], [7.308, 5.766, 21.949], [0.432, 5.975, 19.77], [3.69, 1.013, 19.884], [2.048, 7.371, 13.924], [5.565, 4.359, 22.432], [2.075, 2.922, 23.956], [5.552, 10.093, 20.357], [2.072, 8.172, 23.957], [6.91, 0.985, 14.918], [0.384, 4.167, 18.514], [3.949, 7.565, 18.596], [7.327, 8.49, 22.146], [3.427, 2.614, 18.496], [5.568, 5.727, 23.91], [8.451, 1.872, 20.064], [3.81, 0.51, 21.944], [3.661, 10.09, 18.509], [5.573, 9.601, 22.428], [5.565, 2.92, 23.956], [7.44, 10.138, 18.734], [3.823, 8.486, 22.138], [4.647, 5.826, 15.174], [3.817, 1.77, 23.525], [9.313, 10.408, 17.669], [3.819, 3.234, 22.131], [0.93, 6.92, 18.01], [7.322, 7.019, 23.533], [0.325, 8.49, 22.136], [0.327, 5.767, 21.944], [7.315, 3.24, 22.137], [9.004, 3.19, 18.723], [0.325, 7.023, 23.527], [2.074, 9.608, 22.43], [3.826, 5.763, 21.947], [2.109, 8.534, 18.627], [9.468, 0.527, 15.524], [2.04, 7.271, 20.223], [7.318, 1.773, 23.527], [9.077, 8.169, 23.959], [7.598, 9.471, 10.252], [0.366, 1.515, 18.309], [4.236, 5.204, 17.839], [1.652, 3.033, 17.387], [5.646, 1.931, 19.691], [5.854, 7.566, 16.935], [10.053, 3.446, 16.057], [10.458, 8.732, 14.496], [5.338, 4.65, 20.226], [5.576, 2.322, 16.754], [6.352, 5.433, 14.581], [3.71, 5.009, 12.37], [7.03, 0.804, 20.049], [2.912, 1.875, 12.506], [6.968, 0.492, 10.854], [9.842, 6.361, 15.546], [4.26, 6.686, 16.795], [0.674, 0.716, 20.101], [0.091, 4.86, 15.171], [1.918, 1.901, 20.393], [8.084, 6.507, 17.701], [8.239, 8.816, 16.407], [5.555, 10.139, 16.737], [8.681, 9.553, 14.413], [1.959, 9.903, 20.257], [0.19, 5.802, 10.888]]}, "structure_after_r2SCAN": {"cell_angstrom": [10.5, 10.5, 29.0], "elements": "Si Si O O O Si O Si Si O O Si O O Si O O O O O O Si O O Si Si Si Si O O O Si O O O O Si O Si O O O O O Si O O O Si O O Si O Si O O Si O O O Si O Si O O O O O Si O Si O O O O Hf O Hf O Hf O O Hf O Hf Hf O O Hf O O O Hf O Hf O Hf O O O Hf O Hf O Hf Hf O Hf O O O O O O O O O O O O Hf O O O O Hf Hf O O Hf O O O Hf Hf Hf O Hf O O Hf O O O O Po O O O O O O Ge O Ge O Ge O Ge Ge Ge O O O O Po O O", "tags": "011011000100011110110110101111011001110111111100100100111010000011000100212111112222122221121212211111221112212111212121221212121222212221112211111111111111111111111111", "positions_angstrom": [[5.265, 9.789, 6.097], [7.491, 5.806, 9.088], [0.853, 8.274, 11.52], [4.364, 3.748, 6.502], [8.394, 5.167, 10.242], [3.702, 2.489, 13.719], [2.082, 4.79, 7.152], [4.171, 7.804, 8.11], [0.012, 1.104, 6.824], [2.114, 10.167, 12.713], [4.382, 6.175, 7.83], [0.307, 8.926, 5.832], [2.952, 1.602, 7.307], [9.819, 3.215, 10.915], [10.123, 7.414, 10.984], [7.191, 7.301, 14.684], [8.691, 7.628, 11.804], [5.263, 8.869, 7.474], [8.284, 0.953, 12.001], [9.108, 2.86, 13.46], [6.665, 4.502, 8.622], [4.739, 8.889, 11.11], [1.83, 2.951, 9.005], [0.81, 10.486, 5.936], [9.496, 2.146, 12.089], [8.231, 9.89, 6.069], [2.05, 8.566, 12.576], [7.371, 8.097, 10.947], [3.555, 8.332, 12.025], [0.324, 1.229, 11.961], [0.596, 0.721, 8.322], [7.357, 7.792, 16.24], [4.181, 1.293, 14.693], [3.448, 6.298, 5.461], [4.139, 8.991, 5.171], [5.212, 10.516, 11.053], [1.901, 0.939, 11.741], [7.062, 2.176, 10.183], [2.056, 1.378, 8.64], [1.644, 5.402, 15.977], [9.618, 8.045, 9.577], [9.767, 10.592, 19.567], [6.787, 7.05, 9.841], [5.031, 3.196, 13.07], [9.902, 4.63, 10.183], [6.048, 5.563, 12.598], [1.498, 8.148, 5.041], [10.365, 4.466, 8.629], [5.513, 1.359, 15.657], [6.758, 9.815, 5.41], [2.825, 8.132, 7.252], [6.071, 3.282, 9.511], [8.307, 6.558, 7.922], [2.994, 7.885, 5.644], [4.263, 8.255, 9.662], [2.384, 0.739, 10.145], [4.913, 4.497, 12.102], [8.932, 0.849, 6.461], [0.592, 5.029, 13.613], [9.318, 9.075, 5.143], [3.603, 5.219, 6.722], [0.397, 2.699, 6.713], [4.455, 2.186, 7.108], [5.073, 0.924, 6.271], [5.149, 4.024, 10.588], [2.923, 3.589, 14.606], [5.297, 2.321, 8.507], [10.45, 8.149, 7.251], [1.056, 3.74, 7.822], [6.064, 8.289, 11.874], [9.045, 8.014, 8.08], [8.076, 9.159, 7.502], [2.064, 6.302, 23.636], [7.097, 4.579, 15.006], [9.06, 6.301, 23.632], [5.459, 9.542, 18.308], [6.034, 7.865, 19.447], [3.794, 6.502, 19.651], [8.217, 2.193, 17.172], [8.089, 2.839, 15.204], [9.053, 3.492, 23.692], [2.059, 1.051, 23.642], [0.311, 2.343, 23.27], [0.315, 1.089, 21.686], [5.431, 4.019, 18.063], [9.067, 10.18, 22.172], [9.065, 1.052, 23.643], [0.31, 3.816, 21.883], [3.812, 7.591, 23.268], [9.123, 5.063, 20.006], [2.85, 8.238, 16.105], [5.562, 8.741, 23.695], [7.582, 6.595, 19.425], [5.558, 1.051, 23.628], [0.83, 8.194, 15.784], [7.32, 1.084, 21.685], [2.063, 4.929, 22.164], [9.232, 7.588, 19.722], [0.54, 9.827, 17.076], [2.237, 5.316, 20.02], [2.503, 5.478, 13.946], [7.303, 4.662, 18.168], [9.057, 4.926, 22.166], [7.298, 6.338, 21.686], [0.415, 6.49, 19.517], [3.646, 1.551, 19.624], [1.905, 7.544, 13.831], [5.555, 4.931, 22.168], [2.064, 3.493, 23.692], [5.491, 10.62, 20.11], [2.062, 8.743, 23.694], [6.818, 1.346, 14.651], [0.429, 4.64, 18.324], [3.857, 8.091, 18.279], [7.316, 9.062, 21.883], [3.462, 3.176, 18.192], [5.557, 6.299, 23.646], [8.418, 2.392, 19.789], [3.8, 1.082, 21.68], [3.619, 10.606, 18.27], [5.563, 10.173, 22.165], [5.555, 3.491, 23.692], [7.411, 10.544, 18.595], [3.813, 9.058, 21.875], [4.526, 6.234, 14.934], [3.807, 2.342, 23.262], [9.21, 10.896, 17.542], [3.809, 3.806, 21.867], [0.906, 7.438, 17.766], [7.311, 7.591, 23.27], [0.315, 9.062, 21.873], [0.316, 6.339, 21.681], [7.305, 3.811, 21.873], [9.03, 3.674, 18.42], [0.315, 7.595, 23.264], [2.064, 10.179, 22.166], [3.816, 6.335, 21.684], [2.053, 9.083, 18.434], [9.364, 0.975, 15.387], [2.009, 7.826, 19.986], [7.308, 2.345, 23.264], [9.067, 8.741, 23.695], [7.594, 9.576, 10.245], [0.133, 1.982, 18.129], [4.249, 5.726, 17.585], [1.671, 3.504, 17.201], [5.624, 2.437, 19.397], [5.76, 8.074, 16.63], [9.72, 3.957, 16.079], [10.433, 9.252, 14.271], [5.352, 5.154, 19.953], [5.602, 2.794, 16.447], [6.222, 5.875, 14.307], [3.46, 5.17, 12.267], [7.01, 1.326, 19.804], [2.807, 2.077, 12.43], [6.927, 0.57, 10.882], [9.857, 6.869, 15.437], [4.196, 7.188, 16.535], [0.579, 1.241, 19.844], [-0.058, 5.284, 15.209], [1.856, 2.451, 19.975], [7.927, 6.968, 17.439], [8.181, 9.235, 16.173], [5.607, 10.606, 16.614], [8.632, 10.027, 14.25], [1.922, 10.475, 20.014], [0.188, 5.89, 10.854]]}, "run_times": ["melt and quench of 2 cells with the learned potential PET-MAD, 64 runs (168 atoms): 3,401 to 5,595 s each on 4 vCPUs (AMD EPYC, Intel Xeon).", "r²SCAN relaxation, 128 runs (168 atoms): 415 to 2,333 s each on 16 vCPUs (AMD EPYC, Intel Xeon).", "HSE06 single point, 4 runs (168 atoms): 967 to 1,011 s each on 16 vCPUs (AMD EPYC)."]}